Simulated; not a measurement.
{"formula": "ZnAl2Te4", "space_group": "I-4", "property": "pair of antisites", "of": {"defect": "Al and Zn on each other's sites", "charge": 0}, "method": {"name": "r²SCAN+rVV10 supercell, relaxed in a fixed cell", "program": "dft", "known_error": "It wasn't checked against measurement; in our tests larger cells changed it by up to 0.52 eV, and may change it by more where the two atoms aren't neighbours or leave their sites."}, "notes": ["Two nearby atoms of unlike elements, from among Al, Te and Zn, were exchanged in a supercell of 63 atoms that repeats every 11.8 Å, and all atoms were relaxed in the fixed cell.", "Only the neutral defect was calculated, though in a crystal with a gap a charged one may cost less.", "An element's sites are numbered in the order in which the structure lists them.", "The values leave out spin–orbit coupling.", "The remaining notes are on the crystal's structure and ground state.", "The gap in r²SCAN+rVV10 is typically 20 to 30% too narrow, by our tests.", "With spin–orbit coupling a gap in r²SCAN+rVV10 is usually too narrow, so it needn't be nearer the real one than the gap without."], "structure": {"cell": {"a": 6, "c": 11.829}, "sites": [["Zn", "2a", 0, 0, 0], ["Al", "2b", 0, 0, 0.5], ["Al", "2c", 0, 0.5, 0.25], ["Te", "8g", 0.2349, 0.2617, 0.6328]], "relaxed_in": "r²SCAN+rVV10", "starting_structure": "a calculated one from the Materials Project"}, "values": {"energy_to_exchange_two_nearby_atoms_eV": 0.3}, "ground_state": {"method": "r²SCAN+rVV10", "program": "dft", "energy_above_hull_meV_per_atom": 0, "magnetic_order": "none"}, "notes_on_the_results": {"notes": ["The cheapest pair is Al1–Zn (4.24 Å), whose exchange takes 0.30 eV.", "The mean distance to the atoms that were nearest to each site goes from 2.63 to 2.64 Å with Zn on Al1's site (4 Te) and from 2.65 to 2.64 Å with Al on Zn's site (4 Te).", "The crystal's gap in r²SCAN+rVV10 is 2.05 eV, and the swap leaves no level deep in it, and no free electrons or holes.", "A learned potential (PET-OMat) gave DFT its first guesses, and found no other low minimum by pushing the atoms around this pair, leaving aside any in which it goes back. Also relaxed: Al2–Zn (4.21 Å), 0.01 eV higher. Further pairs were relaxed only with that potential, which puts Te–Zn (2.65 Å), Al1–Te (2.63 Å) and Al2–Te (2.63 Å) higher, though it can misrank them."]}, "run_times": {"this_property": ["The learned potential PET-OMat, relaxations of a supercell with an antisite pair (63 atoms, 5 defect positions): 33 s on 16 vCPUs (Intel Xeon).", "r²SCAN+rVV10 relaxation in a fixed cell, 3 runs (63 atoms, 4 k-points, 4 steps): 37 to 51 s each on 16 vCPUs (Intel Xeon), summing to 2.2 min.", "r²SCAN+rVV10 single point, 6 runs (63 atoms): from 41 s (4 k-points, spin-polarised) to 2.9 min (3×3×3 k-mesh) on 16 vCPUs (Intel Xeon), summing to 8.5 min.", "r²SCAN+rVV10 single point, 2 runs (7 atoms): 7 s (36 k-points) and 13 s (243 k-points) on 4 vCPUs (AMD EPYC).", "Together these used 3.0 vCPU-hours.", "Its runs, timed or not, include those on the perfect crystal."]}}